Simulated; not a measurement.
{"formula": "ScTiAg4Al2", "space_group": "P4/mmm", "property": "Bader charges", "method": {"name": "r²SCAN, with Bader's analysis of the density", "program": "our DFT code", "known_error": "In our tests on over 100 crystals, our DFT code's and VASP's mean charges of an element differed by 0.01 e in the median, and by about 0.3 e at most, in perchlorates, where our DFT code's match a calculation with all the electrons."}, "notes": ["Sites are numbered by element in the order of the structure's list, and are given only where an element's atoms differ by 0.05 e or more.", "A Bader charge is not an oxidation state: in a salt it's usually smaller, and in an alloy it also counts how the atoms share the space.", "Our own script averages the atoms' charges, and gives any maximum of the density on a bond between two like atoms of a non-metal or metalloid to those atoms.", "Electrons between the atoms, as in an electride, count as an atom's unless the density has a maximum there."], "values": {"mean_charges_e": {"Sc": 1.55, "Ti": 1.38, "Ag": -1.14, "Al": 0.82}, "charges_of_unlike_sites_e": {"Al1": 0.94, "Al2": 0.71}, "mean_basin_volumes_Å3": {"Sc": 11.0, "Ti": 11.1, "Ag": 22.1, "Al": 12.8}}, "structure": {"cell": {"a": 4.559, "c": 6.542}, "sites": [["Sc", "1a", 0, 0, 0], ["Ti", "1d", 0.5, 0.5, 0.5], ["Ag", "4i", 0, 0.5, 0.2581], ["Al", "1b", 0, 0, 0.5], ["Al", "1c", 0.5, 0.5, 0]], "relaxed_in": "r²SCAN", "starting_structure": "a calculated one from the Open Quantum Materials Database"}, "ground_state": {"method": "r²SCAN", "program": "our DFT code", "energy_above_hull_meV_per_atom": 90, "magnetic_order": "none"}, "run_times": {"this_property": ["Our DFT code, r²SCAN single point with Bader charges (8 atoms, 640 k-points): 33 s on 4 vCPUs (Intel Xeon)."]}}